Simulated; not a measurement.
{"fragment": "CH3C(CH2)NCCHN", "formula": "C5H6N2", "face": "CoSi₂(110)", "about": "Part of a network of reactions for the thermal atomic layer deposition of CoSi2 on itself. The slab was cut from the crystal at rev-vdW-DF2's lattice (a = 5.349 Å), and is 7.6 Å thick, with its lowest 60% of atoms held and Co and Si outermost. In rev-vdW-DF2 its surface energy is 16% above that of the lowest face that was tried, (111), at chemical potentials midway between those of the film's equilibria with its two neighbouring solids. In rev-vdW-DF2's tests of this slab with Cl, CO and an adatom, a finer k-mesh than the energies' moved an energy of adsorption by up to 0.03 eV (1.8%), a wider cell (where the site was the same) by 0.02 eV (1.3%), and more held layers by 0.03 eV (1.8%), where the percentages are of those energies' mean size.", "method": "Plane-wave PAW DFT. rev-vdW-DF2 made the structures and vibrations, from starts that learned potentials proposed, and r²SCAN+rVV10, optB88-vdW and RPBE are single points on those structures. optB88-vdW is close kin to rev-vdW-DF2, so their agreement shows little, and RPBE has no dispersion, so it binds large fragments too weakly. A star marks what is adsorbed. Each fragment is alone in its cell on a clean face, where a film that grows is crowded and rough. Energies are electronic, with no zero-point energy unless they say so. The slab is Co30Si60, with its lowest 54 atoms held, in a cell of 1.21 nm² by 25 Å, with a dipole correction. Its k-mesh is 2×2 shifted for structures and 3×3 shifted for energies, which are extrapolated from a Gaussian smearing of 0.2 eV. Each energy had a search for lower electronic states. rev-vdW-DF2's also tested for a magnet, and the other methods have spin only where it found one. Free molecules and solids were relaxed in rev-vdW-DF2 too, in cells and meshes of their own, and each method has one cutoff for them and the slab. Atoms count as bonded within 1.22 times the sum of their covalent radii plus 0.1 Å, and hollows of different stacking aren't told apart. Wavenumbers are with the slab held still, so by the reduced mass the stretch of a bond to one of its atoms is too low, by up to about half where that atom is much the lighter.", "search": "The learned potential PET-MAD relaxed 112 starts, which were made by docking it at random sites. It then tried 96 changes to the lowest. Another learned potential relaxed 144 more starts. DFT relaxed 5 of the proposed structures.", "known_errors": ["Against 9 binding energies of H, O and small molecules on Ru, Rh and Ir, derived from measurements, the mean absolute error was 0.33 eV (29% of the mean size) in rev-vdW-DF2, 0.49 (43%) in r²SCAN+rVV10, 0.33 (29%) in optB88-vdW and 0.29 (25%) in RPBE. In rev-vdW-DF2, all of them were too strong. RPBE's error is mostly that of NH₃ and two alkanes, which it binds too weakly or not at all. In rev-vdW-DF2, 7 differences between them of over 0.2 eV (0.61 on average) were 25% off, and 100% had the right sign. So rev-vdW-DF2 missed our pass mark (0.2 eV and 25%, with differences under 50% off and 85% right in sign). Trends between faces are barely tested. No measured case had a halogen, a precursor or a large ligand, or was on Mo or a compound.", "A random 75 early fragments were searched again, about three times as hard and from another seed. In rev-vdW-DF2 that found a state over 0.1 eV lower (3% of a mean formation energy) in 6 of them, by at most 0.8 eV. The larger ones among them had had about 50 to 65 starts on PET-MAD, where later ones have 112."], "first_starts_that_became_something_else_on_PET-MAD": {"CH3C(CH2)NCCN* + H*": 3, "CH3C(CH2)NC* + HCN*": 1, "cyclo[C(CH2)(CH3)C(CHN)N]*": 1, "CH3C(CH2)NCCH* + N*": 1, "others": 2}, "formation_energy_eV": {"reaction": "5 CH4(g) + 2 NH3(g) → CH3C(CH2)NCCHN* + 10 H2(g)", "rev-vdW-DF2": 5.45, "r²SCAN+rVV10": 6.0, "optB88-vdW": 5.42, "RPBE": 7.7, "range": "2.28 eV, 37% of their mean size (0.58 eV without RPBE)", "signs": "agree"}, "in_rev-vdW-DF2": {"bonded": "C to 1 Co and 1 Si (×2); H to 1 Co; N to 2 Si", "bonds_to_the_slab_Å": {"C1–Si(s)": [1.98], "C1–Co(s)": [2.22], "H3–Co(s)": [1.77], "C10–Co(s)": [2.02], "C10–Si(s)": [2.04], "N13–Si(s)": [1.82, 1.85]}, "own_bonds_Å": {"C1–H3": 1.16, "C1–C4": 1.49, "C4–C5": 1.49, "C4–N9": 1.29, "N9–C10": 1.4, "C10–C11": 1.44, "C11–N13": 1.33}, "bader_charge_e": -2.34, "bader_charges_e": {"C1": -0.65, "C4": 0.64, "C5": 0.03, "N9": -1.11, "C10": -0.24, "C11": 0.53, "N13": -1.75}, "work_function_eV": {"clean": 5.09, "with_it": 4.6}, "d_band_centre_of_the_bonded_atoms_when_clean_eV": -1.17, "largest_move_of_a_slab_atom_Å": 0.26, "wavenumbers_cm-1": "76 123 139 186 204 253 297 348 401 422 456 473 514 582 598 692 722 814 846 936 986 1011 1065 1112 1186 1231 1261 1353 1381 1405 1419 1424 1575 2292 2930 2955 2981 3005 3054", "poses_and_their_eV_above_it_on_the_structures_mesh": [["C to 1 Co and 1 Si (×2); H to 1 Co; N to 2 Si", 0.0], ["C to 1 Si; N to 1 Co; C to 1 Co and 1 Si; N to 1 Co and 1 Si", 0.13], ["C to 1 Si; N to 1 Co; C to 1 Co and 1 Si; N to 1 Co and 1 Si", 0.15], ["C to 1 Si; N to 1 Si; C to 1 Co and 1 Si; C to 1 Co; N to 1 Co and 1 Si", 0.16]], "structure_Å": "C1 0.00 0.00 1.68; H2 1.01 0.34 1.95; H3 0.16 -1.15 1.64; C4 -1.06 0.24 2.71; C5 -0.83 1.28 3.76; H6 -1.68 1.31 4.46; H7 -0.73 2.26 3.28; H8 0.10 1.09 4.31; N9 -2.15 -0.45 2.67; C10 -2.33 -1.29 1.56; C11 -3.22 -2.41 1.73; H12 -4.06 -2.35 2.43; N13 -3.02 -3.53 1.03; Co(s) -0.84 -1.42 0.20; Si(s) -0.45 0.89 -0.02; Si(s) -2.84 -0.06 0.00; Si(s) -4.25 -4.43 -0.02; Si(s) -1.57 -3.56 -0.07"}, "run_times": ["a search for a fragment's poses with the learned potential PET-MAD (103 atoms): 1,374 s on 16 vCPUs (Intel Xeon).", "relaxations with a learned potential, and not DFT (103 atoms): 53 s on one shared H100.", "rev-vdW-DF2 relaxation of a slab, 6 runs (90 to 103 atoms): 25 to 171 s each on 16 vCPUs (AMD EPYC, Intel Xeon).", "rev-vdW-DF2 single point on a slab, with a search for lower electronic states, 3 runs (90 to 103 atoms): 59 to 470 s each on 16 vCPUs (AMD EPYC, Intel Xeon).", "r²SCAN+rVV10 single point on a slab, with a search for lower electronic states, 2 runs (90 to 103 atoms): 132 to 175 s each on 16 vCPUs (AMD EPYC).", "optB88-vdW single point on a slab, with a search for lower electronic states, 2 runs (90 to 103 atoms): 62 to 154 s each on 16 vCPUs (AMD EPYC, Intel Xeon).", "RPBE single point on a slab, with a search for lower electronic states, 2 runs (90 to 103 atoms): 38 to 41 s each on 16 vCPUs (AMD EPYC).", "rev-vdW-DF2 force constants of an adsorbate by finite differences in the DFT code, 3 runs (103 atoms): 471 to 672 s each on 16 vCPUs (AMD EPYC, Intel Xeon)."]}